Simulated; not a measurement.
{"formula": "AgSnVO5", "space_group": "C2/c", "property": "Seebeck coefficient against doping and temperature", "of": {"carriers": "electrons"}, "method": {"name": "Boltzmann equation at a constant relaxation time, on HSE06's bands with spin–orbit coupling, as our own script fitted them to its levels and r²SCAN's", "program": "The DFT code and BoltzTraP2 26.3.1", "known_error": "In our only tests with gaps over 1 eV in r²SCAN, on three oxides and TiCoSb, whose gaps reach 2.2 eV, it fell short of all 14 measured coefficients, typically by a third."}, "notes": ["BoltzTraP2 interpolated the bands from 128 k-points that symmetry leaves distinct, and misses further points near the edges by about 1 meV.", "Each mass is that of one parabolic band with as many electrons and the same conductivity or Seebeck coefficient.", "The values without an axis are for grains of all orientations side by side. In so low a symmetry the axes are the conductivity's principal ones, which are found anew at each doping and temperature.", "While one sign of carrier conducts, the coefficient depends on how the relaxation time changes with energy, and not on its length. The second set of values has scattering in proportion to the density of states, which in doped crystals missed measurements by more, nearly always falling short, and sometimes had the wrong sign.", "The highest power factor is sought among the dopings of 10¹⁷ to 10²¹ per cm³ that give the coefficient the carriers' own sign, and leave the Fermi level within 0.5 eV of the gap.", "Doping only moves the Fermi level in the static crystal's bands, which is crude at 10²¹ per cm³. Phonon drag and polarons are left out, and whether the crystal can be so doped or so heated isn't calculated.", "The remaining notes are on the crystal's structure and ground state.", "r²SCAN puts Cu's and Ag's filled d levels too high, so such a compound's gap is typically 0.8 to 1.5 eV too narrow, and can close."], "values": {"net_doping_per_cm3": [1e+18, 1e+19, 1e+20, 1e+21], "seebeck_coefficient_microvolt_per_K": {"300 K": [-517, -320, -141, -37], "600 K": [-607, -409, -218, -71], "900 K": [-658, -460, -266, -96]}, "seebeck_coefficient_with_scattering_by_density_of_states_microvolt_per_K": {"300 K": [-466, -272, -103, -18], "600 K": [-556, -359, -171, -35], "900 K": [-606, -408, -215, -51]}, "seebeck_coefficient_by_axis_microvolt_per_K": {"best conducting": {"300 K": [-516, -320, -140, -38], "600 K": [-607, -409, -218, -71], "900 K": [-659, -461, -266, -96]}, "second": {"300 K": [-517, -320, -141, -36], "600 K": [-606, -408, -217, -68], "900 K": [-657, -459, -264, -93]}, "third": {"300 K": [-517, -321, -141, -39], "600 K": [-608, -411, -220, -73], "900 K": [-661, -463, -269, -100]}}, "conductivity_over_relaxation_time_1e18_per_ohm_m_s": {"300 K": [0.024, 0.24, 2.4, 20], "600 K": [0.023, 0.23, 2.3, 20], "900 K": [0.022, 0.22, 2.1, 18]}, "conductivity_over_relaxation_time_by_axis_1e18_per_ohm_m_s": {"best conducting": {"300 K": [0.031, 0.31, 3.1, 26], "600 K": [0.03, 0.3, 2.9, 26], "900 K": [0.028, 0.28, 2.8, 24]}, "second": {"300 K": [0.027, 0.27, 2.6, 22], "600 K": [0.026, 0.26, 2.5, 21], "900 K": [0.024, 0.24, 2.4, 20]}, "third": {"300 K": [0.014, 0.14, 1.4, 12], "600 K": [0.014, 0.14, 1.4, 12], "900 K": [0.013, 0.13, 1.3, 12]}}, "fermi_level_above_the_conduction_band_bottom_eV": {"300 K": [-0.09, -0.03, 0.05, 0.28], "600 K": [-0.24, -0.12, 0.02, 0.27], "900 K": [-0.41, -0.23, -0.03, 0.25]}, "conductivity_mass_in_electron_masses": {"300 K": [1.2, 1.2, 1.2, 1.4], "600 K": [1.2, 1.2, 1.2, 1.4], "900 K": [1.3, 1.3, 1.3, 1.5]}, "seebeck_mass_in_electron_masses": {"300 K": [1.2, 1.2, 1.2, 1.2], "600 K": [1.2, 1.2, 1.2, 1.2], "900 K": [1.2, 1.2, 1.2, 1.1]}, "highest_power_factor_over_relaxation_time_1e10_W_per_m_K2_s": {"300 K": 4.7, "600 K": 13, "900 K": 20}, "doping_at_that_power_factor_per_cm3": {"300 K": 1e+20, "600 K": 3e+20, "900 K": 4e+20}, "seebeck_coefficient_at_that_power_factor_microvolt_per_K": {"300 K": -133, "600 K": -139, "900 K": -153}, "gap_of_these_bands_eV": 2.76}, "structure": {"cell": {"a": 7.106, "b": 9.016, "c": 7.356, "beta": 113.69}, "sites": [["Ag", "4e", 0, 0.3307, 0.25], ["Sn", "4a", 0, 0, 0], ["V", "4e", 0, 0.6734, 0.25], ["O", "4e", 0, 0.0801, 0.25], ["O", "8f", 0.0937, 0.2123, 0.6206], ["O", "8f", 0.1925, 0.4366, 0.9112]], "relaxed_in": "r²SCAN", "starting_structure": "a calculated one from the Alexandria database"}, "ground_state": {"method": "r²SCAN", "program": "dft", "energy_above_hull_meV_per_atom": 33, "magnetic_order": "none"}, "notes_on_the_results": {"notes": ["The bands are r²SCAN's, corrected by a fit to HSE06's own levels at 40 k-points. Near the edges the fit misses a point that is left out of it by about 1 meV, on average.", "The bands have a gap of 2.76 eV, against a gap of 1.59 eV in r²SCAN with spin–orbit coupling.", "Within 0.3 eV of their bottom, the conduction bands have minima at the zone-boundary point k = (0, 1, 0) (one valley). Here k is in the reciprocal axes of the conventional cell. Valleys with a barrier of under 15 meV between them count as one."]}, "run_times": {"this_property": ["r²SCAN+SOC single point with band energies, 5 runs (16 atoms, 45 k-points): from 6 s (bands at 10 k-points) to 70 s (bands at 54 k-points) on 16 vCPUs, summing to 2.6 min.", "Gaussian-process model of a hybrid's correction to the bands, 3 runs: 1 to 2 s each on 4 vCPUs (AMD EPYC), summing to 4 s.", "HSE06+SOC single point with band energies, 3 runs (16 atoms, 3×3×3 k-mesh, light settings): from 1.8 min (bands at 9 k-points) to 3.0 min (bands at 12 k-points) on 16 vCPUs, summing to 6.9 min.", "BoltzTraP2, band interpolation and Boltzmann transport (16 atoms, 12 bands, 128 irreducible k-points): 6 s on 4 vCPUs (AMD EPYC).", "BoltzTraP2, band interpolation and search for valleys (16 atoms, 12 bands, 128 irreducible k-points): 2 s on 4 vCPUs (AMD EPYC).", "Together these used 2.5 vCPU-hours."]}}